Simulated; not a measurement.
{"formula": "LuTaO4", "space_group": "P2/c", "property": "core-level binding energy in X-ray photoemission", "of": {"line": "Lu 4d5/2"}, "method": {"name": "HSE06 without the valence electrons' spin–orbit coupling, with a core electron taken out of one atom in a supercell of 48 atoms, and the valence electrons relaxed (ΔSCF)", "program": "dft", "known_error": "In our tests without moments, this calculation in HSE06 put 15 measured lines of elements past Ti too low by 0.4 to 2.8 eV, so only differences between one element's crystals should be set against measurements."}, "notes": ["The hole leaves the supercell charged. The DFT code adds 0.57 eV for its periodic images, with the electrons' permittivity of 4.3 to 4.6 that it gives in r²SCAN.", "Counted from the valence band's top, an energy tells as much of that top as of the atom's charge, and a spectrum that is counted from the Fermi level would lie higher.", "The energies are the calculation's own, with no measured line to set their scale. In the supercell, the DFT code's search for a lower state of the electrons was off. Satellites, vibrations and surfaces are left out.", "The remaining notes are on the crystal's structure and ground state.", "In a wide-gap oxide of Ti, V, Nb, Ta, Mo or W, the gap in r²SCAN is typically 0 to 15% below the measured edge of absorption, by our tests.", "With spin–orbit coupling a gap in r²SCAN is usually too narrow, so it needn't be nearer the real one than the gap without."], "structure": {"cell": {"a": 5.054, "b": 5.428, "c": 5.232, "beta": 96.04}, "sites": [["Lu", "2e", 0, 0.2309, 0.25], ["Ta", "2f", 0.5, 0.6967, 0.25], ["O", "4g", 0.2476, 0.0833, 0.595], ["O", "4g", 0.267, 0.4326, -0.0008]], "relaxed_in": "r²SCAN", "starting_structure": "a calculated one from the Materials Project"}, "values": {"binding_energy_from_the_valence_band_top_eV": 187.73, "counted_from": "the valence band's top"}, "ground_state": {"method": "r²SCAN", "program": "dft", "energy_above_hull_meV_per_atom": 0, "magnetic_order": "none"}, "notes_on_the_results": {"notes": ["The same calculation in plain r²SCAN gives 189.10 eV. Part of that difference is the core's own, and alike in all of the element's crystals."]}, "run_times": {"this_property": ["HSE06 single point (12 atoms, 32 k-points): 22 s on 16 vCPUs (AMD EPYC).", "r²SCAN DFPT permittivity and Born charges with their ground state (12 atoms, 72 k-points, 288-point k-mesh for the field's response in a reduced basis): 66 s on 16 vCPUs (AMD EPYC).", "pydefect, image-charge correction: 2 s on 4 vCPUs (AMD EPYC).", "HSE06 ΔSCF core-level binding energy from a ground state and a spin-polarised core-hole run (48 atoms, 2×2×2 k-mesh): 8.7 min on 16 vCPUs (AMD EPYC).", "r²SCAN single point (12 atoms, 32 k-points): 9 s on 4 vCPUs (Intel Xeon).", "r²SCAN ΔSCF core-level binding energy from a ground state and a spin-polarised core-hole run (48 atoms, 2×2×2 k-mesh): 25 s on 16 vCPUs (AMD EPYC).", "Together these used 2.8 vCPU-hours."]}}